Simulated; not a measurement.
{"formula": "Al2Se3", "space_group": "Cc", "property": "second-order optical susceptibility", "method": {"name": "r²SCAN perturbation theory to third order, for the electrons at low frequency with the ions held", "program": "The DFT code, with our own scripts for the figures over directions", "known_error": "In our tests on 17 crystals with gaps over 1.5 eV in r²SCAN, a main entry was typically 15% from the one measured with infrared light and at worst 3 times it, in NaNO₂, and small entries were far rougher."}, "notes": ["The response has local fields but no excitons, and keeps r²SCAN's own gap, which is about 2.5 eV on its k-mesh, though a mesh can miss the band edges.", "d is half of χ⁽²⁾, in Voigt's notation with x along a, y along b and z normal to both. Symmetry, and Kleinman's at low frequency, gives the entries that aren't listed, and all change sign in the inverted crystal.", "A powder's d is Kurtz and Perry's root mean square over orientations, which ignores phase matching. The largest d is a size, without its sign.", "The remaining notes are on the crystal's structure and ground state.", "The gap in r²SCAN is typically 20 to 30% too narrow, by our tests."], "structure": {"cell": {"a": 11.824, "b": 6.78, "c": 7.392, "beta": 121.09}, "sites": [["Al", "4a", 0, 0.0657, 0], ["Al", "4a", 0.1589, 0.4035, 0.4879], ["Se", "4a", 0.0292, 0.4139, 0.1035], ["Se", "4a", 0.2021, 0.0889, 0.6288], ["Se", "4a", 0.3628, 0.4112, 0.1152]], "relaxed_in": "r²SCAN", "starting_structure": "a measured one from the Crystallography Open Database"}, "values": {"powder_d_pm_per_V": 5.05, "largest_d_with_pump_and_harmonic_polarised_alike_pm_per_V": 8.96, "light_polarised_for_that_d": "at θ = 4° from z and φ = 0° from x", "d_pm_per_V": {"d33": -8.8, "d31": 5.36, "d32": 3.78, "d13": -1.44, "d12": 0.55, "d11": 0.43}, "refractive_indices_for_light_polarised": {"at θ = 71° from z and φ = 0° from x": 2.284, "along b": 2.309, "at θ = 19° from z and φ = 180° from x": 2.34}, "miller_ratio_pm_per_V": 0.062}, "ground_state": {"method": "r²SCAN", "program": "dft", "energy_above_hull_meV_per_atom": 0, "magnetic_order": "none"}, "notes_on_the_results": {"notes": ["Miller's ratio is the powder's d over the cube of the mean linear susceptibility. The run bounds its own numerical error at 0.05 pm/V in an entry of d."]}, "run_times": {"this_property": ["r²SCAN DFPT Raman tensors and χ⁽²⁾ with their ground state (10 atoms, 48 k-points, 5×5×5 k-mesh for the density and further k-points of its own for the field's response): 2.1 min on 16 vCPUs (AMD EPYC)."]}}